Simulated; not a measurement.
{"formula": "Rb3Ag2PuCl9", "space_group": "C2/m", "property": "effective masses", "method": {"name": "r²SCAN+rVV10 without spin–orbit coupling or phonons, as the bare bands' conductivity masses, averaged over each edge's carriers at 300 K", "program": "The DFT code and BoltzTraP2 26.3.1"}, "notes": ["A carrier's mass is the harmonic mean over directions.", "The distance to the next band is the least at one k-point, among the states within 0.1 eV of the edge.", "The moments are held in their order, which a real crystal may have lost at 300 K. Another order, even of nearly the same energy, can halve or double a heavy mass.", "In reality an actinide's 5f bands are much changed by spin–orbit coupling and by correlation, which are left out, so the figures for any edge that is made of them are only a rough guide.", "The remaining notes are on the crystal's structure and ground state.", "A partly filled 5f shell has several states in r²SCAN, and a calculation can end in one that is up to 0.1 eV per atom above the lowest, with another gap and another ranking of the magnetic orders. An order of the 5f electrons can distort a crystal far more here than it really does: in our tests it strained a cubic one by 3.5%.", "r²SCAN puts the filled 5f levels of plutonium too high and the empty ones too low, so the real gap may be much wider than r²SCAN's, as it was by 1.5 to 2 eV in our tests of three dioxides.", "r²SCAN+rVV10 can choose the wrong magnetic order, or give one to a crystal that really has none."], "caution": "Some of these results are doubtful; see the notes after them.", "structure": {"cell": {"a": 12.505, "b": 7.504, "c": 9.245, "beta": 90.69}, "sites": [["Rb", "2a", 0, 0, 0], ["Rb", "4i", 0.3278, 0, 0.2774], ["Ag", "4i", 0.3317, 0, 0.8398], ["Pu", "2c", 0, 0, 0.5], ["Cl", "2b", 0, 0.5, 0], ["Cl", "4e", 0.25, 0.25, 0], ["Cl", "4i", 0.1946, 0, 0.6163], ["Cl", "8j", 0.0573, 0.2473, 0.3183]], "relaxed_in": "r²SCAN+rVV10", "starting_structure": "a calculated one from the Alexandria database"}, "values": {"electron_mass_mₑ": 4.6, "electron_masses_by_direction_mₑ": {"along [101]": 1.9, "along b": 16, "at 17° from [10−1]": 18}, "electron_density_of_states_mass_mₑ": 9.4, "effective_density_of_conduction_states_at_300_K_per_cm3": 7.3e+20, "distance_to_the_next_conduction_band_of_its_spin_eV": 0.22, "hole_mass_mₑ": 4.6, "hole_masses_by_direction_mₑ": {"normal to the bc plane": 2.2, "along b": 8.2, "along c": 13}, "hole_density_of_states_mass_mₑ": 6.3, "effective_density_of_valence_states_at_300_K_per_cm3": 3.9e+20, "distance_to_the_next_valence_band_of_its_spin_eV": 0.0}, "ground_state": {"method": "r²SCAN+rVV10", "program": "dft", "energy_above_hull_meV_per_atom": 25, "magnetic_order": "antiferromagnetic"}, "notes_on_the_results": {"notes": ["HSE06 puts a band edge in another valley, so the masses may differ from these.", "The gap of these bands, 0.10 eV, is well under HSE06's, 0.52, so their edges may be other states than the real ones, or have other shapes.", "The magnetic cell is twice as large as the crystal's primitive cell. That folds the bands, so the next band can be the same one, brought from another wavevector.", "The remaining notes are on the crystal's structure and ground state.", "The crystal's relaxation began in space group P-3m1 with 15 atoms in the primitive cell, and didn't keep that symmetry.", "The ground state's moments on plutonium are the spins alone, without the orbital moments that spin–orbit coupling brings. The real moments on plutonium, and their order, may be quite different, or they may vanish.", "The ground state's band edges weren't searched for again with spin–orbit coupling, so its gap with that may be too wide."], "on_the_method": {"known_error": "We have no test on magnets or on bands as narrow as its electrons' and holes', whose masses depend strongly on the functional, and whose real carriers often hop as small polarons."}}, "run_times": {"this_property": ["r²SCAN+rVV10 single point with band energies, 9 runs (30 atoms, 48 k-points, spin-polarised): from 2.6 min (bands at 25 k-points) to 8.5 min (bands at 254 k-points) on 16 vCPUs, summing to 41 min.", "BoltzTraP2, band interpolation and Boltzmann transport (30 atoms, 14 bands, 440 irreducible k-points): 12 s on 4 vCPUs (AMD EPYC).", "Together these used 11 vCPU-hours."]}}